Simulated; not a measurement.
{"formula": "Sr2AlIrO6", "space_group": "Fm-3m", "property": "relaxed structure and formation energy", "method": {"name": "r²SCAN", "program": "our DFT code", "known_error": "On oxides and halides in our tests, it missed measured formation enthalpies by 0.07 eV per atom and volumes by 1% on average. Its competing phases and elements may have used any of our builds. Put on one zero, their energies agreed within 0.13 meV per atom in nine of ten, but about one magnetic run in fifty ended in another state."}, "notes": ["A learned potential took the relaxation's first steps, and DFT finished it. No distortion of lower symmetry was looked for, except any that an order of spins or orbitals brings, so the crystal may be unstable against one.", "The values with spin–orbit coupling rest on a further run, with no atom moved and the spins started along c. All the others leave it out. In our tests on six compounds, our DFT code and VASP differed by 0.01 eV per atom on average in the coupling's effect on the formation energy.", "The hull is built from a list of measured and predicted phases of these elements, in the same method. Most of those were relaxed by a learned potential and then loosely by DFT, which in a few left the potential's cell as it was.", "In our tests the cohesive energies of 22 transition metals missed by 0.4 eV per atom on average, and a compound carries its elements' errors in proportion.", "The states at the Fermi level are averaged over about 0.1 eV.", "The formation energy is relative to fcc Sr (ferromagnetic in r²SCAN, unlike the real metal; the moments lower that metal by about 8 meV per Sr atom), fcc Al, fcc Ir and O₂ molecules.", "Our list of phases has no other structure of this formula, so none was compared.", "Without a U, r²SCAN can turn an insulating oxide or halide with moments into a metal.", "The magnetic orders were compared without spin–orbit coupling, which is strong on Ir, and can change which is lowest.", "r²SCAN can give a metal moments that are too large, or that the real one lacks, and can choose the wrong order."], "caution": "Some of these results are doubtful; see the notes after them.", "values": {"formation_energy_eV_per_atom": -2.471, "energy_above_hull_meV_per_atom": 0, "cohesive_energy_eV_per_atom": 5.61, "band_gap_eV": 0.0, "states_at_fermi_level_per_eV_per_atom": 0.28, "unenhanced_sommerfeld_coefficient_mJ_per_K2_per_mol_of_atoms": 0.65, "density_g_per_cm3": 7.11, "volume_Å3_per_atom": 11.45, "magnetic_order": "antiferromagnetic", "kind_of_order_is_decided_in_this_method": true, "net_moment_μB_per_formula_unit": 0.0, "formation_energy_with_spin_orbit_eV_per_atom": -2.488, "band_gap_with_spin_orbit_eV": 0.0, "states_at_fermi_level_with_spin_orbit_per_eV_per_atom": 0.31, "dimensions_of_bonding": 3, "is_polar": false, "nearest_neighbours_Å": {"Al–O": 1.89, "Ir–O": 1.96, "Sr–O": 2.73}, "neighbours": {"Sr": "12 O at 2.73 Å [SrO₁₂ cuboctahedron]", "Al": "6 O at 1.89 Å [AlO₆ octahedron]", "Ir": "6 O at 1.96 Å [IrO₆ octahedron]", "O": "1 Al at 1.89 Å, 1 Ir at 1.96 Å (Al–O–Ir 180°) and 4 Sr at 2.73 Å"}, "shortest_distances_of_other_pairs_Å": {"Sr–Al": 3.34, "Sr–Ir": 3.34, "Sr–Sr": 3.85, "Al–Ir": 3.85}, "lowest_mixture_of_other_formulas": [{"formula": "SrAl2O4", "space_group": "P2_1", "share_of_atoms": 0.35, "formation_energy_eV_per_atom": -3.323, "structure_is_from": "the Materials Project"}, {"formula": "Sr2Ir2O7", "space_group": "Imma", "share_of_atoms": 0.275, "formation_energy_eV_per_atom": -1.775, "structure_is_by_analogy": true}, {"formula": "Sr5Ir3O12", "space_group": "P-62m", "share_of_atoms": 0.25, "formation_energy_eV_per_atom": -2.079, "structure_is_by_analogy": true}, {"formula": "Sr3IrO6", "space_group": "P1", "share_of_atoms": 0.125, "formation_energy_eV_per_atom": -2.306, "structure_is_by_analogy": true}], "energy_above_that_mixture_meV_per_atom": -12}, "structure": {"cell": {"a": 7.707}, "sites": [["Sr", "8c", 0.25, 0.25, 0.25], ["Al", "4a", 0, 0, 0], ["Ir", "4b", 0.5, 0.5, 0.5], ["O", "24e", 0.2456, 0, 0]], "relaxed_in": "r²SCAN", "before_relaxation": {"source": "a calculated one from the Alexandria database", "space_group": "Fm-3m", "cell": {"a": 7.786}, "sites": [["Sr", "8c", 0.25, 0.25, 0.25], ["Al", "4a", 0, 0, 0], ["Ir", "4b", 0.5, 0.5, 0.5], ["O", "24e", 0.2449, 0, 0]]}}, "notes_on_the_results": {"notes": ["Through its 12 O, Sr shares faces with 6 Sr, 4 Al and 4 Ir, and corners with 12 Sr. Through its 6 O, Al shares faces with 8 Sr, and corners with 6 Ir. Through its 6 O, Ir shares faces with 8 Sr, and corners with 6 Al.", "The relaxed crystal is itself among the listed phases, one built by analogy with a form of Sr₂FeIrO₆.", "The Ir ions lie on a symmetry axis and, by a rough count from the net moment, may have their d level partly filled. Uniform strains that split it led to no clearly lower state, but no run started from a Jahn–Teller distortion that alternates from ion to ion. So r²SCAN could have missed a gap that needs such a distortion, or an order of the orbitals or charges.", "It has no gap, as the valence and conduction bands overlap, by at least 0.45 eV.", "With spin–orbit coupling it has no gap, as the valence and conduction bands overlap by at least 0.33 eV. Without it there is none, as they overlap by at least 0.45 eV. The two overlaps come from different k-points, so a change in them needn't all be the coupling's.", "By the formula's charges, its Ir has four 5d electrons, and in an octahedron spin–orbit coupling usually leaves such an ion with no moment (J = 0). So the real crystal may well have no moments on Ir, and no order of them. In our tests K₂OsBr₆ and Ba₂YIrO₆ kept their moments even with the coupling, though both are really non-magnetic (Warzanowski et al., doi:10.1103/PhysRevB.108.125120, 2023; and Hammerath et al., arXiv:1707.06027, 2017)."]}, "run_times": {"relaxation_and_ground_state": ["The learned potential PET-MAD, first guess at the structure, which DFT may not use (10 atoms): 12 s on 4 vCPUs (AMD EPYC).", "Our DFT code, r²SCAN single point, 14 runs: from 6 s (10 atoms, 6×6×6 k-mesh, light settings) to 14 s (20 atoms, 108 k-points, spin-polarised, light settings) on 4 vCPUs (AMD EPYC), summing to 2.4 min.", "Our DFT code, r²SCAN single point, 4 runs (spin-polarised): from 8 s (20 atoms, 108 k-points, light settings) to 24 s (40 atoms, 128 k-points, light settings) on 16 vCPUs (AMD EPYC), summing to 55 s.", "Our DFT code, r²SCAN relaxation, 2 runs (spin-polarised, 5 steps): 8 s (10 atoms, 7×7×7 k-mesh) and 29 s (20 atoms, 512 k-points) on 16 vCPUs (AMD EPYC).", "Our DFT code, r²SCAN single point with band energies, 4 runs (20 atoms, 512 k-points, spin-polarised): from 14 s (bands at 8 k-points) to 70 s (bands at 398 k-points) on 16 vCPUs (AMD EPYC), summing to 2.1 min.", "Our DFT code, r²SCAN single point with density of states (20 atoms, 108 k-points, 864-point k-mesh for the density of states, spin-polarised): 16 s on 16 vCPUs (AMD EPYC).", "Our DFT code, r²SCAN+SOC single point with density of states (20 atoms, 108 k-points, 864-point k-mesh for the density of states): 2.1 min on 16 vCPUs (AMD EPYC).", "Our DFT code, r²SCAN+SOC single point with band energies (20 atoms, 108 k-points, bands at 11 k-points): 37 s on 16 vCPUs (AMD EPYC).", "Together these used 1.9 vCPU-hours."]}}